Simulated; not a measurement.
{"subject": "Segregation of W to the coincidence interface of Mo(110) with N-terminated WC-type TaN(0001)", "series": ["Guests at the coincidence interface of Mo(110) with N-terminated WC-type TaN(0001), in which the guest changes", "W at the interfaces of Mo (bcc), in which the other material or the faces that meet changes"], "method": "Plane-wave PAW r²SCAN, at a cutoff of 510 eV, with no spin–orbit coupling, zero-point energy or entropy. The periodic cell has 187 sites and one guest for every 1.05 nm² of the interface, 7.7 Å from its images. Its size is fixed, and its second interface, whose atoms are held, is 12.6 Å away across the Mo. The learned potential PET-MAD proposed forms at the interface from 44 starts. r²SCAN relaxed 16 of those forms, mostly the likeliest to be lowest. The perfect crystal, in a cell of 128 sites, was searched likewise. The starts had the guest both on sites and in holes, and an atom that it replaces goes to the perfect crystal. A guest beside a vacancy wasn't tried, and a large one may lie lower there. Nor was it tried on the sites of the TaN or inside that, where it may lie lower. Relaxations ran to 0.015 eV/Å, looser than the program's default, on 3 k-points with a Gaussian smearing of 0.25 eV. Each energy is a single point on 24 k-points, at a smearing of 0.15 eV, with a search for lower electronic states, extrapolated to no smearing. In those the program solves a few k-points and interpolates to the rest, which isn't its default, and the search's trials take a coarser mesh. The other cells' meshes are about as dense. The other methods are such single points on r²SCAN's lowest structures, scaled to their own volume of Mo: PBEsol (480 eV, lengths × 0.9932) and RPBE (480 eV, lengths × 1.008). Neighbours are an element's atoms up to 1.25 times as far as its nearest. A segregation energy is a form's energy less that of the guest's lowest form in the perfect crystal, so a negative one means that the interface binds it. Whether the guest would dissolve or precipitate isn't tested.", "known_errors": "In our tests on 6 cases at interfaces, twice the area moved the lowest segregation energy by 0.04 eV on average (8% of the mean size, and at most 0.11 eV), and the change in the work of separation by 0.07 eV on average (8% of the mean size, and at most 0.18 eV). Harder searches on other potentials found a form over 0.05 eV lower, in the bulk or at the interface, in none of 20 random cases, and on the faces in 4 of 20. None of those tests had a compound wire or SiO2. ", "lab_check": "Too few measurements could be compared to pass or fail our segregation energies at interfaces. Against the only one, a loosely measured enthalpy at Al's interface with Al₂O₃, r²SCAN bound the guest too weakly, by 57% of the measured size.", "clean_interface": {"method": "r²SCAN", "surface_cells_of_wire_and_partner": [15, 14], "angle_between_their_shortest_lattice_vectors_deg": 0.4, "wire_strain_percent": 0, "partner_principal_strains_percent": [1.4, -0.7], "wire_thickness_A": 12.6, "partner_thickness_A": 10.1, "wire_atoms_in_a_full_layer": 15, "wire_atoms_added_at_the_interface": -1, "wires_outer_layers": [{"atoms": 14, "spacing_from_the_partners_first_layer_A": 1.42}], "pairs_across_the_interface": {"Mo-N": {"shortest_A": 2.14, "within_2.7_A": {"pairs_per_nm2": 39.9, "mean_A": 2.22}}, "Mo-Ta": {"shortest_A": 2.81, "within_3.89_A": {"pairs_per_nm2": 13.3, "mean_A": 2.83}}}, "work_of_separation_J_m2": 5.68, "parted_face": "The faces keep the interface's own arrangement or number of atoms, so they aren't both perfect.", "work_of_adhesion_against_a_perfect_face_J_m2": 5.22, "work_of_parting_one_layer_within_the_wire_J_m2": 5.94, "found_by": "learned potentials' searches over translations and the number of the wire's atoms, with the lowest forms relaxed in r²SCAN. The orientation and termination were chosen, and the interface was kept sharp."}, "in_the_perfect_crystal": [{"form": "in place of Mo", "r²SCAN": {"site_without_the_guest": {"neighbours": "14 Mo at a mean 2.91 Å", "Voronoi_volume_A3": 15.6}, "guest_to_neighbours_A": {"Mo": [2.73, 2.73, 2.73, 2.73, 2.73, 2.73, 2.73, 2.73, 3.15, 3.15, 3.15, 3.15, 3.15, 3.15]}, "guest_Voronoi_volume_A3": 15.7, "largest_move_of_the_host_A": 0.0, "guest_Bader_charge_e": -0.18, "guest_Hirshfeld_moment_muB": 0.0}, "PBEsol": {"guest_Hirshfeld_moment_muB": 0.0}, "RPBE": {"guest_Hirshfeld_moment_muB": 0.0}}], "at_the_interface": [{"form": "in place of Mo, 2.9 Å from the plane", "such_places_per_nm2": 0.95, "r²SCAN": {"site_without_the_guest": {"neighbours": "13 Mo at a mean 2.89 Å", "Voronoi_volume_A3": 15.8}, "guest_to_neighbours_A": {"Mo": [2.68, 2.71, 2.71, 2.74, 2.74, 2.76, 2.77, 2.78, 3.08, 3.09, 3.15, 3.16, 3.21]}, "guest_Voronoi_volume_A3": 15.8, "largest_move_of_the_host_A": 0.02, "guest_Bader_charge_e": -0.18, "guest_Hirshfeld_moment_muB": 0.0, "segregation_energy_eV": 0.0}, "PBEsol": {"guest_Hirshfeld_moment_muB": 0.0}, "RPBE": {"guest_Hirshfeld_moment_muB": 0.0}}, {"form": "in place of Mo, 2.9 Å from the plane", "such_places_per_nm2": 0.95, "r²SCAN": {"site_without_the_guest": {"neighbours": "13 Mo at a mean 2.90 Å", "Voronoi_volume_A3": 15.9}, "guest_to_neighbours_A": {"Mo": [2.65, 2.72, 2.72, 2.74, 2.76, 2.76, 2.78, 2.78, 3.08, 3.09, 3.17, 3.21, 3.21]}, "guest_Voronoi_volume_A3": 15.9, "largest_move_of_the_host_A": 0.01, "guest_Bader_charge_e": -0.18, "guest_Hirshfeld_moment_muB": 0.0, "segregation_energy_eV": 0.0}}, {"form": "in place of Mo, 2.9 Å from the plane", "such_places_per_nm2": 0.95, "r²SCAN": {"site_without_the_guest": {"neighbours": "13 Mo at a mean 2.89 Å and 3 N at a mean 4.18 Å", "Voronoi_volume_A3": 15.8}, "guest_to_neighbours_A": {"Mo": [2.7, 2.71, 2.72, 2.72, 2.75, 2.75, 2.75, 2.77, 3.08, 3.1, 3.12, 3.14, 3.21], "N": [3.71, 4.42, 4.43]}, "guest_Voronoi_volume_A3": 15.8, "largest_move_of_the_host_A": 0.02, "guest_Bader_charge_e": -0.18, "guest_Hirshfeld_moment_muB": 0.0, "segregation_energy_eV": 0.0}}, {"form": "in place of Mo, 2.9 Å from the plane", "such_places_per_nm2": 0.95, "r²SCAN": {"site_without_the_guest": {"neighbours": "12 Mo at a mean 2.87 Å", "Voronoi_volume_A3": 15.9}, "guest_to_neighbours_A": {"Mo": [2.64, 2.71, 2.73, 2.74, 2.75, 2.77, 2.77, 2.79, 3.08, 3.11, 3.18, 3.2, 3.29]}, "guest_Voronoi_volume_A3": 15.9, "largest_move_of_the_host_A": 0.01, "guest_Bader_charge_e": -0.18, "guest_Hirshfeld_moment_muB": 0.0, "segregation_energy_eV": 0.0}}, {"form": "in place of Mo, 2.9 Å from the plane", "such_places_per_nm2": 0.95, "r²SCAN": {"site_without_the_guest": {"neighbours": "12 Mo at a mean 2.87 Å", "Voronoi_volume_A3": 15.9}, "guest_to_neighbours_A": {"Mo": [2.63, 2.7, 2.73, 2.75, 2.75, 2.76, 2.77, 2.82, 3.09, 3.14, 3.17, 3.18, 3.28]}, "guest_Voronoi_volume_A3": 15.9, "largest_move_of_the_host_A": 0.01, "guest_Bader_charge_e": -0.18, "guest_Hirshfeld_moment_muB": 0.0, "segregation_energy_eV": 0.0}}, {"form": "in place of Mo, 3.0 Å from the plane", "such_places_per_nm2": 0.95, "r²SCAN": {"site_without_the_guest": {"neighbours": "13 Mo at a mean 2.88 Å and 3 N at a mean 4.24 Å", "Voronoi_volume_A3": 15.8}, "guest_to_neighbours_A": {"Mo": [2.69, 2.7, 2.71, 2.74, 2.74, 2.76, 2.76, 2.77, 3.07, 3.09, 3.12, 3.13, 3.2], "N": [3.71, 4.48, 4.53]}, "guest_Voronoi_volume_A3": 15.8, "largest_move_of_the_host_A": 0.01, "guest_Bader_charge_e": -0.17, "guest_Hirshfeld_moment_muB": 0.0, "segregation_energy_eV": 0.0}}, {"form": "in place of Mo, 3.0 Å from the plane (the roomiest site)", "such_places_per_nm2": 0.95, "r²SCAN": {"site_without_the_guest": {"neighbours": "13 Mo at a mean 2.92 Å", "Voronoi_volume_A3": 16.3}, "guest_to_neighbours_A": {"Mo": [2.68, 2.69, 2.7, 2.72, 2.73, 2.75, 2.8, 2.86, 3.15, 3.15, 3.18, 3.26, 3.34]}, "guest_Voronoi_volume_A3": 16.3, "largest_move_of_the_host_A": 0.02, "guest_Bader_charge_e": -0.16, "guest_Hirshfeld_moment_muB": 0.0, "segregation_energy_eV": 0.03}}, {"form": "in place of Mo, 0.7 Å from the plane (the tightest site)", "such_places_per_nm2": 0.95, "r²SCAN": {"site_without_the_guest": {"neighbours": "3 N at a mean 2.22 Å, 10 Mo at a mean 2.95 Å and 1 Ta at a mean 2.83 Å", "Voronoi_volume_A3": 13.5}, "guest_to_neighbours_A": {"N": [2.19, 2.19, 2.23], "Mo": [2.72, 2.72, 2.85, 2.87, 2.91, 2.93, 3.01, 3.04, 3.08, 3.34], "Ta": [2.85]}, "guest_Voronoi_volume_A3": 13.4, "largest_move_of_the_host_A": 0.02, "guest_Bader_charge_e": 0.69, "guest_Hirshfeld_moment_muB": 0.0, "segregation_energy_eV": 0.17}}], "lowest_form": {"segregation_energy_eV": {"r²SCAN": 0.0, "PBEsol": -0.01, "RPBE": -0.01}, "agreement": "In r²SCAN, PBEsol and RPBE the value is within 0.05 eV of zero."}, "cohesion": {"method": "The cell is parted between its two materials by 13 Å of vacuum, with a dipole correction, and relaxed. The change in the work of separation is the guest's energy on the faces less that in its lowest form at the interface (Rice and Wang's measure), so a positive one strengthens it and a negative one embrittles it. This is ideal brittle parting, with no plasticity, and it matters only as far as the guest gathers there. r²SCAN relaxed 10 of the potential's forms on the faces. Some places that would also draw an added Mo atom out of the perfect crystal aren't counted for an added guest. The two materials stay joined at the cell's second interface.", "lab_check": "This sort missed its lab check, of the sign of a guest's effect on adhesion. With the guest in the lowest form that counted on either face, r²SCAN (in some cases r²SCAN+rVV10) had the right sign in 12 of 13 cases where it lowers a measured adhesion, and in 6 of 11 where it raises one (3 of 11 before we found values on oxides' faces unsound, and stopped counting them). With the guest kept on the wire's face those were 9 of 13 and 9 of 11. Most of the measurements are loose, and a bare face can be far more reactive than a real one.", "doubts": ["Some of these results are doubtful; see the notes after them."], "with_the_guest_on_the_face_of_the_wire": {"form": "in place of Mo, 2.3 Å beneath the outermost plane of the face of Mo", "r²SCAN": {"site_without_the_guest": {"neighbours": "14 Mo at a mean 2.89 Å", "Voronoi_volume_A3": 15.3}, "guest_to_neighbours_A": {"Mo": [2.59, 2.65, 2.72, 2.72, 2.74, 2.75, 2.75, 2.76, 3.07, 3.12, 3.14, 3.16, 3.16, 3.18]}, "guest_Voronoi_volume_A3": 15.3, "largest_move_of_the_host_A": 0.04, "guest_Bader_charge_e": -0.08, "guest_Hirshfeld_moment_muB": 0.0, "change_in_work_function_eV": 0.0, "segregation_energy_eV": 0.01}, "PBEsol": {"guest_Hirshfeld_moment_muB": 0.0}, "RPBE": {"guest_Hirshfeld_moment_muB": 0.0}, "change_in_work_of_separation_eV_per_guest": {"r²SCAN": 0.01, "PBEsol": 0.02, "RPBE": 0.02}}, "with_the_guest_on_the_face_of_the_other_material": {"form": "added, 0.9 Å beyond the outermost plane of the face of TaN", "r²SCAN": {"guest_to_neighbours_A": {"N": [1.86, 1.87, 1.87]}, "largest_move_of_the_host_A": 0.22, "guest_Bader_charge_e": 1.72, "guest_Hirshfeld_moment_muB": 0.35, "change_in_work_function_eV": -1.12}, "PBEsol": {"guest_Hirshfeld_moment_muB": 0.0}, "RPBE": {"guest_Hirshfeld_moment_muB": 0.0}}, "notes_on_the_results": {"doubts": ["In r²SCAN, on the faces, the final single point has forces of up to 0.35 eV/Å, so the form may lie somewhat lower.", "So its faces are metastable, and the value of a guest that disturbs them is unsure by up to about 1.5 eV."]}}, "structure": {"about": "The lowest form at the interface, relaxed in r²SCAN, in Å, from the guest outwards. The interface is normal to z.", "cell": [[0.0, 7.718, 0.0], [-13.643, 0.0, 0.0], [0.611, 1.803, 22.695]], "atoms": "W 0.00 0.00 0.00; Mo -0.80 -1.27 2.22; Mo 1.13 1.06 2.23; Mo 2.71 -0.08 -0.06; Mo 0.87 1.30 -2.25; Mo -0.95 -1.25 -2.24; Mo -2.76 0.13 -0.01; Mo 0.91 -2.61 -0.01; Mo -0.92 2.62 0.00; Mo -1.84 -2.48 0.00; Mo 1.81 2.50 -0.04; Mo 1.79 -1.29 -2.26; Mo -1.76 1.41 2.21; Mo -1.86 1.34 -2.26; Mo 2.10 -1.66 2.23; N -0.49 0.42 3.65; N 0.48 -2.30 3.66; Mo 0.16 3.76 2.23; N 2.41 -0.05 3.66; Mo -3.71 -0.90 2.20; Mo -0.04 -3.84 -2.25; Mo -0.04 0.00 -4.45; Mo 3.62 1.28 -2.28; Mo 3.61 -2.66 -0.08; Mo -3.67 -1.23 -2.31; Mo -3.67 2.72 -0.04; Mo 4.03 0.55 2.23; N -2.44 -1.85 3.63; N 1.45 2.69 3.66; N -1.46 3.14 3.65; Mo 3.06 3.32 2.23; Mo -2.74 -3.61 2.20; N -3.41 0.89 3.62; Mo 4.51 2.49 -0.08; Mo -4.57 -2.43 -0.09; Mo 0.88 -2.58 -4.45; Mo -2.77 -3.80 -2.28; Mo 2.70 -3.86 -2.27; Mo 2.71 0.00 -4.48; Mo 4.54 -1.29 -2.29; Mo -0.95 2.58 -4.47; Ta -0.83 -1.24 5.06; Ta 1.11 1.00 5.07; Mo -2.77 0.04 -4.50; Mo -4.57 1.34 -2.31; Mo 5.42 -0.07 -0.06; Mo 1.80 2.57 -4.47; Mo -5.48 0.09 -0.13; Mo -1.86 -2.55 -4.48; Mo -4.69 1.87 2.21; Ta -1.81 1.50 5.05; N 3.37 -2.80 3.65; Ta 2.08 -1.75 5.07; Mo 5.02 -2.23 2.24; N 4.33 2.15 3.66; Ta 0.14 3.74 5.06; Mo 3.62 -2.56 -4.49; Ta -3.76 -0.72 5.03; Mo -3.67 2.62 -4.53; N 5.30 -0.62 3.65; Ta 4.03 0.46 5.06; N -0.51 0.43 6.51; N -5.39 -1.30 3.60; Ta 3.05 3.22 5.07; N -4.39 3.64 3.61; Mo -5.64 -3.03 2.22; Mo 0.87 1.24 -6.67; Mo 6.33 -2.61 -0.07; Mo -0.95 -1.38 -6.66; Mo 6.34 1.30 -2.34; Mo -6.40 2.59 -0.11; Mo 4.53 2.61 -4.52; Mo -4.58 -2.52 -4.54; Mo -6.40 -1.26 -2.34; N 0.46 -2.32 6.52; Mo 6.01 2.69 2.23; N 2.41 -0.10 6.52; Mo -6.62 -0.15 2.22; Mo 1.78 -1.30 -6.65; Mo 5.44 -3.85 -2.32; Mo -5.49 -3.82 -2.32; Mo 5.43 0.06 -4.54; Mo -1.83 1.22 -6.73; Mo -5.48 0.06 -4.56; Ta -2.78 4.25 5.04; N -2.46 -1.80 6.48; N 1.43 2.65 6.52; Ta -4.74 2.03 5.03; N -1.48 3.17 6.49; N -3.43 0.95 6.47; Ta 5.00 -2.30 5.06; N -6.38 1.51 3.62; Mo -0.05 -3.94 -6.68; Mo 3.58 1.34 -6.76; Mo -3.65 -1.29 -6.78; N 3.38 -2.86 6.52; N 6.27 -3.41 3.64; Ta -0.84 -1.22 7.95; N 4.35 2.10 6.51; Ta 1.11 0.99 7.98; Ta -5.71 -2.91 5.03; Mo 2.69 -3.83 -6.68; Mo 6.34 -2.51 -4.55; Mo 4.51 -1.21 -6.79; Ta 5.97 2.64 5.05; Mo -6.39 2.64 -4.55; Ta -1.81 1.53 7.93; Mo -2.74 -3.90 -6.77; Mo -4.55 1.32 -6.80; Ta 2.08 -1.77 7.97; N 5.33 -0.67 6.50; N -5.38 -1.25 6.47; Ta 6.95 -0.14 5.04; N -4.41 3.71 6.47; Ta -3.76 -0.69 7.91; Ta 0.14 3.74 7.96; Mo -0.03 -0.32 -8.82; Ta 4.03 0.43 7.96; Ta 3.06 3.19 7.97; N -6.36 1.51 6.48; Mo -0.75 2.23 -8.96; Mo 0.96 -2.70 -8.87; Mo 2.64 0.04 -8.95; Mo -6.37 -1.21 -6.80; Mo -2.62 -0.17 -9.03; Mo 6.36 1.37 -6.81; N -0.52 0.45 9.39; Ta -2.79 4.28 7.92; Ta -4.73 2.06 7.91; Mo 1.90 2.63 -8.89; Mo 5.45 -3.77 -6.79; Mo -5.46 -3.80 -6.81; Mo -1.68 -2.83 -9.01; Ta 5.01 -2.33 7.94; N 0.45 -2.31 9.41; N 2.41 -0.12 9.41; N -2.47 -1.78 9.36; N 1.43 2.65 9.43; Mo 3.63 -2.46 -8.89; N 6.31 4.28 6.49; N -3.44 0.97 9.35; Mo -3.50 2.49 -9.05; N -1.49 3.20 9.37; Ta -5.71 -2.90 7.91; Ta 5.98 2.62 7.93; Mo 4.55 2.74 -8.90; N 3.38 -2.88 9.39; Mo -4.44 -2.56 -9.05; Mo 5.40 0.18 -8.93; N 0.76 0.91 -10.41; Mo -5.39 0.14 -9.05; Ta 6.96 -0.14 7.91; N 4.36 2.08 9.38; N -1.25 -1.27 -10.48; N 5.34 -0.69 9.35; N -2.19 1.45 -10.49; N -5.38 -1.25 9.33; N 1.88 -1.93 -10.53; Ta -0.88 -1.18 10.83; N -4.41 3.71 9.34; Ta 1.10 1.01 10.90; Ta -1.85 1.56 10.81; N -0.28 -4.01 -10.47; Ta 2.09 -1.77 10.89; N 3.85 0.28 -10.59; Mo 6.36 -2.31 -9.04; N -4.09 -0.85 -10.49; N 2.89 3.02 -10.59; Mo -6.32 2.80 -9.06; N -6.35 1.50 9.34; Ta -3.78 -0.69 10.79; Ta 0.10 3.79 10.86; N -3.14 -3.56 -10.48; Ta 4.07 0.42 10.85; Ta 3.08 3.18 10.87; N -5.03 1.88 -10.50; N 4.81 -2.50 -10.61; Ta -2.82 4.29 10.80; Ta -4.74 2.05 10.79; N 6.32 4.26 9.34; Ta 5.05 -2.35 10.81; N 5.77 2.45 -10.59; N -5.98 -3.11 -10.51; Ta -5.70 -2.92 10.78; N -6.93 -0.36 -10.53; Ta 6.02 2.60 10.81; Ta 6.99 -0.16 10.79"}, "run_times": ["relaxations with the learned potential PET-MAD, which propose the guest's sites, 3 runs (128 to 187 atoms): 194 to 355 s each on 16 vCPUs (AMD EPYC).", "r²SCAN relaxation, 22 runs (128 to 187 atoms): 151 to 1,633 s each on 8 vCPUs (AMD EPYC, AMD EPYC 9755, Intel Xeon).", "r²SCAN single point, with a search for lower electronic states, in the DFT code, 4 runs (128 to 187 atoms): 31 to 198 s each on one H200.", "PBEsol stresses of the perfect crystal, for its lattice, in the DFT code (1 atoms): 5 s on 16 vCPUs (AMD EPYC).", "PBEsol single point, with a search for lower electronic states, in the DFT code, 3 runs (128 to 187 atoms): 269 to 694 s each on 16 vCPUs (AMD EPYC).", "RPBE stresses of the perfect crystal, for its lattice, in the DFT code (1 atoms): 4 s on 16 vCPUs (AMD EPYC).", "RPBE single point, with a search for lower electronic states, in the DFT code, 3 runs (128 to 187 atoms): 164 to 1,682 s each on 16 vCPUs (AMD EPYC, Intel Xeon).", "r²SCAN single point, with a search for lower electronic states, in the DFT code, 8 runs (187 atoms): 1,210 to 3,257 s each on 16 vCPUs (AMD EPYC, Intel Xeon).", "PBEsol single point, with a search for lower electronic states, in the DFT code, 2 runs (187 atoms): 28 to 43 s each on one H200.", "RPBE single point, with a search for lower electronic states, in the DFT code, 2 runs (187 atoms): 34 to 50 s each on one H200.", "r²SCAN relaxation (187 atoms): 22 s on one H200.", "r²SCAN relaxation, 6 runs (187 to 188 atoms): 586 to 1,715 s each on 16 vCPUs (AMD EPYC 9R45, Intel Xeon).", "r²SCAN relaxation, 7 runs (187 to 188 atoms): 23 to 38 s each on one H100.", "r²SCAN single point, with a search for lower electronic states, in the DFT code, 3 runs (187 to 188 atoms): 236 to 366 s each on one H100.", "PBEsol single point, with a search for lower electronic states, in the DFT code, 3 runs (187 to 188 atoms): 46 to 70 s each on one H100.", "RPBE single point, with a search for lower electronic states, in the DFT code, 3 runs (187 to 188 atoms): 55 to 65 s each on one H100."]}